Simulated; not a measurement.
{"formula": "TmMn2Ge2", "space_group": "I4/mmm", "property": "orbital make-up of the electronic states", "method": {"name": "r²SCAN, with Löwdin's projections of the states", "program": "our DFT code", "known_error": "In our tests on 61 crystals, our DFT code and VASP agreed within 0.05 eV on a centre and 1 point on a share nine times in ten, but another choice of orbitals often changes a share by 10 to 60% of itself, and typically moves a centre by 0.1 eV, or by 0.3 for an early metal's d and 0.7 for a metal's p."}, "notes": ["Our DFT code projects the states on free atoms' orbitals, made orthogonal by Löwdin's method, and our own script averages over energy, so counts and shares are approximate.", "A shell's centre is the mean energy of the middle 80% of its filled states, over all its element's atoms, and its marks are the means around their 10% and 90% points. Its count includes its share of the bonds, so a formally empty shell has one too.", "Energies are from the Fermi level, and states are counted down to −12 eV, or −17 for Tm 5d, Ge 4s and Ge 4p. A shell may have gaps between its marks, so its centre is a mean and needn't be a level. Weight in a distant band can pull a mark far out, and the centre too.", "Densities of states are of both spins, and are converged to about 5%, except beside narrow peaks and in dips. Those at the Fermi level are averaged over about 0.1 eV, so beside a steep edge they take in its tail.", "The rest of the states lies in shells that aren't named, such as most elements' outer s, or in no orbital, as between the atoms. Most metals' empty p shells aren't projected on, so their neighbours' counts and shares take in part of that weight.", "The d shell of Tm is wide enough to take in part of the neighbours' states, so its weight in the filled states and at the Fermi level can be too high.", "The remaining notes are on the crystal's structure and ground state.", "Tm is calculated as trivalent, with its 4f electrons held in the core, so their moment and levels are left out. Its PAW file is pslibrary's, regenerated with an added f projector that was set by agreement with VASP.", "r²SCAN can give a metal moments that are too large, or that the real one lacks, and can choose the wrong order.", "r²SCAN's large moments on Mn made several metals' volumes over 5% too large in our tests."], "caution": "The crystal's structure or ground state is in some doubt; see the notes after the results.", "structure": {"cell": {"a": 4.033, "c": 10.839}, "sites": [["Tm", "2a", 0, 0, 0], ["Mn", "4d", 0, 0.5, 0.25], ["Ge", "4e", 0, 0, 0.3854]], "relaxed_in": "r²SCAN", "starting_structure": "a calculated one from the Materials Project"}, "values": {"filled_shells": {"Tm 5d": {"electrons_per_atom": 2.1, "centre_eV": -2.99, "lower_mark_eV": -8.6, "upper_mark_eV": -0.5}, "Mn 3d": {"electrons_per_atom": 5.7, "centre_eV": -3.08, "lower_mark_eV": -4.5, "upper_mark_eV": -1.0}, "Ge 4s": {"electrons_per_atom": 1.4, "centre_eV": -9.49, "lower_mark_eV": -11.2, "upper_mark_eV": -4.8}, "Ge 4p": {"electrons_per_atom": 3.3, "centre_eV": -3.5, "lower_mark_eV": -6.4, "upper_mark_eV": -1.2}}, "states_at_the_fermi_level_per_eV_per_atom": 0.52, "mean_states_per_eV_per_atom_in_ranges_from_the_fermi_level": {"−1.5 to 0 eV": 0.45, "−0.3 to 0 eV": 0.5, "0 to 0.3 eV": 0.48, "0 to 1.5 eV": 0.69}, "shares_at_the_fermi_level_percent": {"Mn 3d": 51, "Tm 5d": 24, "Ge 4p": 14, "Ge 4s": 2, "the rest": 9}, "states_at_the_fermi_level_per_eV_per_atom_of_its_element": {"Tm 5d": 0.62, "Mn 3d": 0.66, "Ge 4s": 0.029, "Ge 4p": 0.18}}, "ground_state": {"method": "r²SCAN", "program": "our DFT code", "energy_above_hull_meV_per_atom": 0, "magnetic_order_without_4f_moments": "antiferromagnetic"}, "notes_on_the_results": {"notes": ["Within 1.5 eV of the Fermi level the density of states, per eV and atom and averaged over about 0.1 eV, is highest (1.27) at the upper end of that range. Within 1.5 eV of the Fermi level it is lowest (0.37) at +0.10 eV.", "The remaining notes are on the crystal's structure and ground state.", "In its magnetic order, a distortion shifts atoms by up to 0.03 Å, which is averaged out in the structure that is given."]}, "run_times": {"this_property": ["Our DFT code, r²SCAN single point with density of states (20 atoms, 243 k-points, 768-point k-mesh for the density of states, spin-polarised): 56 s on 16 vCPUs (AMD EPYC)."]}}